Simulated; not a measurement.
{"formula": "ZnRe2O8", "space_group": "P-3m1", "property": "Seebeck coefficient against doping and temperature", "of": {"carriers": "electrons"}, "method": {"name": "Boltzmann equation at a constant relaxation time, on HSE06's bands with spin–orbit coupling, as our own script fitted them to its levels and r²SCAN's", "program": "The DFT code and BoltzTraP2 26.3.1", "known_error": "In our only tests with gaps over 1 eV in r²SCAN, on three oxides and TiCoSb, whose gaps reach 2.2 eV, it fell short of all 14 measured coefficients, typically by a third."}, "notes": ["BoltzTraP2 interpolated the bands from 99 k-points that symmetry leaves distinct, and misses further points near the edges by about 2 meV.", "Each mass is that of one parabolic band with as many electrons and the same conductivity or Seebeck coefficient.", "The values without an axis are for grains of all orientations side by side.", "While one sign of carrier conducts, the coefficient depends on how the relaxation time changes with energy, and not on its length. The second set of values has scattering in proportion to the density of states, which in doped crystals missed measurements by more, nearly always falling short, and sometimes had the wrong sign.", "Doping only moves the Fermi level in the static crystal's bands, which is crude at 10²¹ per cm³. Phonon drag and polarons are left out, and whether the crystal can be so doped or so heated isn't calculated.", "The remaining notes are on the crystal's structure and ground state.", "The gap in r²SCAN+rVV10 is typically 20 to 30% too narrow, by our tests."], "caution": "Some of these results are doubtful; see the notes after them.", "structure": {"cell": {"a": 5.714, "c": 6.002}, "sites": [["Zn", "1a", 0, 0, 0], ["Re", "2d", "1/3", "2/3", 0.2905], ["O", "2d", "1/3", "2/3", 0.5757], ["O", "6i", 0.1682, 0.8318, 0.1962]], "relaxed_in": "r²SCAN+rVV10", "starting_structure": "a calculated one from the Materials Project"}, "values": {"net_doping_per_cm3": [1e+18, 1e+19, 1e+20, 1e+21], "seebeck_coefficient_microvolt_per_K": {"300 K": [-755, -557, -359, -164], "600 K": [-812, -614, -415, -217], "900 K": [-846, -647, -449, -250]}, "seebeck_coefficient_with_scattering_by_density_of_states_microvolt_per_K": {"300 K": [-716, -518, -321, -133], "600 K": [-787, -588, -390, -193], "900 K": [-827, -629, -431, -233]}, "seebeck_coefficient_by_axis_microvolt_per_K": {"a": {"300 K": [-746, -548, -350, -155], "600 K": [-807, -608, -410, -212], "900 K": [-845, -647, -448, -250]}, "c": {"300 K": [-768, -569, -371, -177], "600 K": [-819, -620, -422, -222], "900 K": [-846, -648, -450, -250]}}, "conductivity_over_relaxation_time_1e18_per_ohm_m_s": {"300 K": [0.0058, 0.058, 0.57, 5.1], "600 K": [0.0036, 0.036, 0.36, 3.3], "900 K": [0.0025, 0.025, 0.25, 2.3]}, "conductivity_over_relaxation_time_by_axis_1e18_per_ohm_m_s": {"a": {"300 K": [0.0051, 0.051, 0.5, 4.3], "600 K": [0.003, 0.03, 0.29, 2.7], "900 K": [0.002, 0.02, 0.2, 1.9]}, "c": {"300 K": [0.0072, 0.072, 0.72, 6.7], "600 K": [0.0049, 0.049, 0.48, 4.5], "900 K": [0.0035, 0.035, 0.34, 3.2]}}, "fermi_level_above_the_conduction_band_bottom_eV": {"300 K": [-0.18, -0.12, -0.06, 0.01], "600 K": [-0.4, -0.29, -0.17, -0.04], "900 K": [-0.65, -0.47, -0.29, -0.11]}, "conductivity_mass_in_electron_masses": {"300 K": [4.9, 4.9, 4.9, 5.5], "600 K": [7.8, 7.8, 7.9, 8.5], "900 K": [11, 11, 11, 12]}, "seebeck_mass_in_electron_masses": {"300 K": [7.6, 7.6, 7.5, 7.0], "600 K": [5.9, 5.9, 5.9, 5.6], "900 K": [5.1, 5.1, 5.1, 4.9]}, "highest_power_factor_over_relaxation_time_1e10_W_per_m_K2_s": {"300 K": 14, "600 K": 16, "900 K": 15}, "doping_at_that_power_factor_per_cm3": {"300 K": 8e+20, "600 K": 1e+21, "900 K": 1e+21}, "seebeck_coefficient_at_that_power_factor_microvolt_per_K": {"300 K": -184, "600 K": -217, "900 K": -250}, "gap_of_these_bands_eV": 5.55}, "ground_state": {"method": "r²SCAN+rVV10", "program": "dft", "energy_above_hull_meV_per_atom": 0, "magnetic_order": "none"}, "notes_on_the_results": {"notes": ["The bands are r²SCAN's, corrected by a fit to HSE06's own levels at 60 k-points. Near the edges the fit misses a point that is left out of it by about 11 meV, on average.", "The bands have a gap of 5.55 eV, against a gap of 4.41 eV in r²SCAN with spin–orbit coupling.", "Within 0.3 eV of their bottom, the conduction bands have minima at L (3 valleys), at A (one valley, 0.11 eV higher) and at a point near k = (0, 0.33, 0.3) (6 valleys, 0.27 eV higher). Here k is in the reciprocal axes of the conventional cell. Near the valence band's top the fit misses one of HSE06's own levels by 34 meV. Valleys with a barrier of under 15 meV between them count as one.", "The highest power factor is sought among the dopings of 10¹⁷ to 10²¹ per cm³ that give the coefficient the carriers' own sign, and leave the Fermi level within 0.5 eV of the gap. At 600 and 900 K it is still rising at one of those limits.", "The remaining notes are on the crystal's structure and ground state.", "The crystal's relaxation began in space group P-3 with 11 atoms in the primitive cell, and ended within 0.03 Å of the higher symmetry of space group P-3m1."]}, "run_times": {"this_property": ["r²SCAN single point, 2 runs (11 atoms): 5 s (4×4×4 k-mesh) and 6 s (288 k-points) on 4 vCPUs (AMD EPYC).", "r²SCAN single point with band energies, 3 runs (11 atoms, 4×4×4 k-mesh): from 7 s (bands at 15 k-points) to 10 s (bands at 41 k-points) on 4 vCPUs (AMD EPYC), summing to 26 s.", "r²SCAN+SOC single point with band energies, 3 runs (11 atoms, 4×4×4 k-mesh): from 7 s (bands at 13 k-points) to 14 s (bands at 94 k-points) on 16 vCPUs (AMD EPYC), summing to 31 s.", "r²SCAN+SOC single point with band energies (11 atoms, 4×4×4 k-mesh, bands at 7 k-points): 12 s on 4 vCPUs (AMD EPYC).", "Gaussian-process model of a hybrid's correction to the bands, 4 runs: 1 to 3 s each on 4 vCPUs, summing to 7 s.", "HSE06+SOC single point with band energies, 3 runs (11 atoms, 3×3×3 k-mesh, light settings): from 64 s to 78 s (both of those: bands at 16 k-points) on 16 vCPUs (AMD EPYC), summing to 3.6 min.", "BoltzTraP2, band interpolation and Boltzmann transport (11 atoms, 13 bands, 99 irreducible k-points): 7 s on 4 vCPUs (AMD EPYC).", "BoltzTraP2, band interpolation and search for valleys (11 atoms, 13 bands, 99 irreducible k-points): 3 s on 4 vCPUs (AMD EPYC).", "Together these used 71 vCPU-minutes."]}}